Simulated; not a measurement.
{"formula": "BaS6", "space_group": "Pbca", "property": "band gap", "method": {"name": "HSE06, without phonons or spin–orbit coupling, but for the values that name the coupling", "program": "dft", "known_error": "In our tests on 150 semiconductors to which it gave 1 to 4 eV, HSE06 missed the measured gap by 0.3 eV on average, and was up to about 1 eV too narrow in ionic ones."}, "notes": ["HSE06's band edges were sought on its k-mesh, at points where the ground state's bands lie at or near their edges, and where its own levels pointed to a narrower gap. So a place that symmetry doesn't fix is usually taken from those bands, and is only rough.", "Coordinates of k are in the reciprocal axes of the conventional cell."], "structure": {"cell": {"a": 7.699, "b": 10.329, "c": 17.651}, "sites": [["Ba", "8c", 0.0083, 0.2069, 0.1287], ["S", "8c", 0.1137, 0.6067, 0.6586], ["S", "8c", 0.1552, 0.118, 0.2932], ["S", "8c", 0.1682, 0.2013, 0.9629], ["S", "8c", 0.1758, 0.0091, 0.59], ["S", "8c", 0.2139, 0.5683, 0.7634], ["S", "8c", 0.2483, 0.0146, 0.9801]], "relaxed_in": "r²SCAN+rVV10", "starting_structure": "a calculated one from the Open Quantum Materials Database"}, "values": {"band_gap_eV": 1.91, "gap_type": "indirect", "valence_top_at": "near k = (0.07, 0.33, 0)", "conduction_bottom_at": "Γ", "least_direct_gap_eV": 1.98, "least_direct_gap_at": "Γ", "band_gap_with_spin_orbit_eV": 1.91}, "ground_state": {"method": "r²SCAN+rVV10", "program": "dft", "energy_above_hull_meV_per_atom": 92, "band_gap_eV": 1.27, "magnetic_order": "none"}, "notes_on_the_results": {"notes": ["At their nearest, the two edges' k-points lie 0.21 Å⁻¹ apart.", "Spin–orbit coupling doesn't change the gap in r²SCAN on this structure, and so is taken not to change HSE06's."]}, "run_times": {"this_property": ["HSE06 single point with band energies (56 atoms, 4 k-points, bands at 8 k-points): 92 s on 32 vCPUs (Intel Xeon).", "r²SCAN single point (56 atoms, 8 k-points): 35 s on 4 vCPUs (Intel Xeon).", "r²SCAN single point (56 atoms, 36 k-points): 25 s on 16 vCPUs (Intel Xeon).", "r²SCAN single point with band energies, 4 runs (56 atoms, 8 k-points): from 10 s (bands at 5 k-points) to 56 s (bands at 14 k-points) on 16 vCPUs, summing to 1.9 min.", "r²SCAN+SOC single point with band energies (56 atoms, 8 k-points, with a search for the band edges over many further k-points): 3.1 min on 16 vCPUs (Intel Xeon).", "Together these used 2.3 vCPU-hours.", "Of these, the runs added for a study of the band edges with spin–orbit coupling (methods run: r²SCAN, r²SCAN+SOC) used 89 vCPU-minutes.", "A calculation may also rest on runs that weren't added for it."]}}